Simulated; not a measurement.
{"formula": "Cs3SiF7", "space_group": "P4/mbm", "property": "Seebeck coefficient against doping and temperature", "of": {"carriers": "holes"}, "method": {"name": "Boltzmann equation at a constant relaxation time, on HSE06's bands with spin–orbit coupling, as our own script fitted them to its levels and r²SCAN's", "program": "The DFT code and BoltzTraP2 26.3.1", "known_error": "In our only tests with gaps over 1 eV in r²SCAN, on three oxides and TiCoSb, whose gaps reach 2.2 eV, it fell short of all 14 measured coefficients, typically by a third. Our checks add no k-points between the lines that a note describes, so a value can occasionally be off by several times what they show, above all where many bands cross near an edge, as in a supercell."}, "notes": ["Each mass is that of one parabolic band with as many holes and the same conductivity or Seebeck coefficient.", "While one sign of carrier conducts, the coefficient depends on how the relaxation time changes with energy, and not on its length. The second set of values has scattering in proportion to the density of states, which in doped crystals missed measurements by more, nearly always falling short, and sometimes had the wrong sign.", "Doping only moves the Fermi level in the static crystal's bands, which is crude at 10²¹ per cm³. Phonon drag and polarons are left out, and whether the crystal can be so doped or so heated isn't calculated.", "The remaining notes are on the crystal's structure and ground state.", "The gap of a halide in r²SCAN is typically 25 to 35% too narrow, by our tests."], "caution": "Some of these results are doubtful; see the notes after them.", "structure": {"cell": {"a": 8.256, "c": 6.175}, "sites": [["Cs", "2a", 0, 0, 0], ["Cs", "4h", 0.1935, 0.6935, 0.5], ["Si", "2d", 0, 0.5, 0], ["F", "2b", 0, 0, 0.5], ["F", "4g", 0.1452, 0.6452, 0], ["F", "8k", 0.3973, 0.8973, 0.1953]], "relaxed_in": "r²SCAN", "starting_structure": "a measured one from the Crystallography Open Database"}, "values": {"net_doping_per_cm3": [1e+18, 1e+19, 1e+20, 1e+21], "seebeck_coefficient_microvolt_per_K": {"300 K": [794, 596, 397, 194], "600 K": [834, 635, 437, 236], "900 K": [854, 656, 457, 257]}, "seebeck_coefficient_with_scattering_by_density_of_states_microvolt_per_K": {"300 K": [814, 615, 416, 211], "600 K": [843, 645, 446, 244], "900 K": [863, 665, 466, 265]}, "seebeck_coefficient_by_axis_microvolt_per_K": {"a": {"300 K": [791, 593, 394, 190], "600 K": [823, 624, 426, 224], "900 K": [841, 642, 443, 242]}, "c": {"300 K": [null, null, 566, 387], "600 K": [978, 779, 580, 372], "900 K": [949, 751, 552, 346]}}, "conductivity_over_relaxation_time_1e18_per_ohm_m_s": {"300 K": [0.011, 0.11, 1.1, 10], "600 K": [0.0097, 0.097, 0.97, 9.5], "900 K": [0.0088, 0.088, 0.88, 8.7]}, "conductivity_over_relaxation_time_by_axis_1e18_per_ohm_m_s": {"a": {"300 K": [0.016, 0.16, 1.6, 15], "600 K": [0.013, 0.14, 1.3, 13], "900 K": [0.012, 0.12, 1.2, 11]}, "c": {"300 K": [null, null, 0.056, 0.64], "600 K": [0.0021, 0.021, 0.21, 2.4], "900 K": [0.0033, 0.033, 0.33, 3.6]}}, "fermi_level_below_the_valence_band_top_eV": {"300 K": [-0.19, -0.13, -0.07, 0.0], "600 K": [-0.41, -0.29, -0.17, -0.04], "900 K": [-0.64, -0.46, -0.28, -0.1]}, "conductivity_mass_in_electron_masses": {"300 K": [2.7, 2.7, 2.7, 2.7], "600 K": [2.9, 2.9, 2.9, 3.0], "900 K": [3.2, 3.2, 3.2, 3.3]}, "seebeck_mass_in_electron_masses": {"300 K": [10, 10, 10, 9.1], "600 K": [7.0, 7.0, 6.9, 6.5], "900 K": [5.4, 5.4, 5.4, 5.1]}, "highest_power_factor_over_relaxation_time_1e10_W_per_m_K2_s": {"300 K": 39, "600 K": 53, "900 K": 57}, "doping_at_that_power_factor_per_cm3": {"300 K": 1e+21, "600 K": 1e+21, "900 K": 1e+21}, "seebeck_coefficient_at_that_power_factor_microvolt_per_K": {"300 K": 194, "600 K": 236, "900 K": 257}, "gap_of_these_bands_eV": 7.88}, "ground_state": {"method": "r²SCAN", "program": "dft", "energy_above_hull_meV_per_atom": 0, "magnetic_order": "none"}, "notes_on_the_results": {"notes": ["The bands are r²SCAN's, corrected by a fit to HSE06's own levels at 35 k-points. Near the edges the fit misses a point that is left out of it by about 1 meV, on average.", "The bands have a gap of 7.88 eV, against a gap of 6.75 eV in r²SCAN with spin–orbit coupling.", "Within 0.3 eV of their top, the valence bands have maxima at Γ (one valley, shared by 2 bands), at M (one valley, 0.02 eV lower), at Γ (one valley, 0.10 eV lower), at M (one valley, 0.12 eV lower) and further off at other points. Valleys with a barrier of under 15 meV between them count as one. Where two bands cross, the interpolation can make the crossing look like a valley.", "The sums count the calculated bands' states within 1.2 eV of the band edges, with BoltzTraP2's limit on the Fermi function's argument (fd._FD_XMAX) set to 60. For the second set, our script finds the mean squared velocity at each energy in bins of 0.005 meV, on up to eight randomly shifted k-meshes.", "BoltzTraP2 interpolated the bands from 457 k-points that symmetry leaves distinct, and misses further points near the edges by about 1 meV. The crystal's lattice planes lie up to 8.3 Å apart, so each k-point near a band edge was put on a line of 16 across the zone, at right angles to those planes. As a check, the sums were repeated with lines of half as many, with other random shifts. That changes the given tables of Seebeck coefficients and conductivities by 5% or less, with a coefficient's size taken as at least 86 μV/K and at most 500. Any that it changes by over 5%, or doesn't give, is null, as is an axis's coefficient wherever its conductivity is. So is any mass or power factor that rests on one, or itself changes by over 10%, or whose best doping isn't settled.", "The values without an axis are for grains of all orientations side by side. It can conduct under 5% as well along c as it does at best, so the coefficient there is of little use.", "The highest power factor is sought among the dopings of 10¹⁷ to 10²¹ per cm³ that give the coefficient the carriers' own sign, and leave the Fermi level within 0.5 eV of the gap. At 300, 600 and 900 K it is still rising at one of those limits."]}, "run_times": {"this_property": ["r²SCAN+SOC single point with band energies, 6 runs (22 atoms, 24 k-points): from 13 s (bands at 5 k-points) to 78 s (bands at 90 k-points) on 16 vCPUs (AMD EPYC), summing to 4.0 min.", "Gaussian-process model of a hybrid's correction to the bands, 3 runs: 1 s each on 4 vCPUs (AMD EPYC), summing to 3 s.", "HSE06+SOC single point with band energies, 2 runs (22 atoms, 8 k-points, light settings): 93 s (bands at 12 k-points) and 2.2 min (bands at 18 k-points) on 32 vCPUs (AMD EPYC).", "r²SCAN+SOC single point with band energies, 3 runs (22 atoms, 24 k-points): from 98 s (bands at 90 k-points) to 2.7 min (bands at 89 k-points) on 16 vCPUs (Intel Xeon), summing to 6.6 min.", "BoltzTraP2, band interpolation and Boltzmann transport, 2 runs (22 atoms, 9 bands): 18 s (402 irreducible k-points) and 26 s (457 irreducible k-points) on 4 vCPUs (AMD EPYC).", "BoltzTraP2, band interpolation and search for valleys (22 atoms, 9 bands, 195 irreducible k-points): 3 s on 4 vCPUs (AMD EPYC).", "Together these used 4.9 vCPU-hours."]}}